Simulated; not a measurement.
{"formula": "BaEuCu2Sb2", "space_group": "P-3m1", "property": "magnetic ground state among collinear orders", "method": {"name": "r²SCAN+rVV10", "program": "dft", "known_error": "On compounds whose moments are Eu's in our tests, it told rightly whether a magnet has a net moment or is an antiferromagnet in 40 of 65, gave a net moment to 25 of the 51 antiferromagnets, and gave moments to all 6 that have no magnetic order. Its competing phases and elements may have used any of our builds. Put on one zero, their energies agreed within 0.13 meV per atom in nine of ten, but about one magnetic run in fifty ended in another state."}, "notes": ["The moments are spins alone, and a site's is that within a sphere whose radius is about 0.4 of its atom's shortest bond.", "The values with spin–orbit coupling rest on a further run, with no atom moved and the spins started along c. All the others leave it out.", "The polarisation is averaged over about 0.1 eV.", "r²SCAN can make the volume of a compound of divalent Eu 5% too small."], "caution": "Some of these results are doubtful; see the notes after them.", "structure": {"cell": {"a": 4.511, "c": 8.964}, "sites": [["Ba", "1a", 0, 0, 0], ["Eu", "1b", 0, 0, 0.5], ["Cu", "2d", "1/3", "2/3", 0.2788], ["Sb", "2d", "1/3", "2/3", 0.7322]], "relaxed_in": "r²SCAN+rVV10", "starting_structure": "a calculated one from the Open Quantum Materials Database"}, "values": {"magnetic_order": "ferromagnetic", "kind_of_order_is_decided_in_this_method": false, "net_moment_μB_per_formula_unit": 7.01, "magnetisation_T": 0.52, "site_moments_μB": {"Eu": 6.85}, "spin_polarisation_at_fermi_level_percent": 92, "with_spin_orbit": {"sizes_of_spin_moments_μB": {"Eu": 6.81}, "net_spin_moment_μB_per_formula_unit": 7.0}, "without_it_on_the_same_k_points": {"sizes_of_spin_moments_μB": {"Eu": 6.85}, "net_spin_moment_μB_per_formula_unit": 7.02}, "list_of_orders": [{"order": "parallel spins", "energy_meV_per_magnetic_atom": 0}, {"order": "spins opposed in none of the Eu–Eu pairs at 4.51 Å and all at 8.96 Å", "energy_meV_per_magnetic_atom": 0.1}, {"order": "spins opposed in 2/3 of the Eu–Eu pairs at 4.51 Å and none at 8.96 Å", "energy_meV_per_magnetic_atom": 10.7}, {"order": "spins opposed in 2/3 of the Eu–Eu pairs at 4.51 Å and half at 8.96 Å", "energy_meV_per_magnetic_atom": 10.8}]}, "ground_state": {"method": "r²SCAN+rVV10", "program": "dft", "energy_above_hull_meV_per_atom": 0}, "notes_on_the_results": {"notes": ["By their coarse meshes of k-points, the list's energies can be several meV off.", "The magnetic order is undecided, since the lowest states are too close to rank with confidence. One of them has opposed spins and no net moment, and the values are for another.", "This is the lowest state found from five collinear starts. The list's distances and energies, per Eu, are from rougher runs with fewer k-points, on the structure relaxed from parallel spins. With the full k-points, and relaxed only where that promised a gain, the best other state lies 1.3 meV per Eu higher. The list leaves out further states, from +10.9 up.", "The minority spin has a gap of 0.08 eV, with the Fermi level within 0.05 eV of its lower edge. r²SCAN puts europium's filled 4f states too high, which often closes a gap, and then makes its magnetic order and spin polarisation unreliable. In that functional the crystal's electrons nearly fill whole bands, so the real one may well be a semiconductor.", "Spin–orbit coupling takes the ground state's density of states at the Fermi level from 0.18 to 0.32 per eV per atom.", "r²SCAN+rVV10 can choose the wrong magnetic order in a metal."]}}